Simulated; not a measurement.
{"film": "amorphous In–Zn oxide (In:Zn = 2:1)", "defect": "one added H", "method": "Plane-wave PAW DFT in VASP 6.6.1, with the potentials In_d, Ga_d_GW, Zn, O and H, at 450 eV, in a periodic amorphous cell of about 72 metal atoms, made self-consistent at the one k-point (¼, ¼, ¼). Each run begins with a rough one in PBEsol, which in a charged cell gives a BRMIX warning, as it starts from neutral atoms. Every run is a single point at a structure that r²SCAN relaxed in our DFT code, in a cell that a learned potential had quenched. A defect's structure is a minimum from a search about one site. It needn't be the lowest there, nor its charge the stable one. The cell has one defect for about 100 O, and a uniform background cancels any charge. Its O are matched to the perfect film's by the least movement, which also names any vacant site, and a distance from the defect is from the nearest of that site and its H. The O K edge is the absorption of X-rays by one O's 1s electron, in the dipole approximation, as the mean of three polarisations. The cell is made self-consistent, without spin, with a whole 1s electron or half of one taken from that O and from the cell, in the meta-GGA r²SCAN or LAK. With that density held, the empty levels are found at four special k-points. A line's energy is its level, plus the cost in total energy of the whole hole in the same functional, plus one constant for each method, which puts crystalline ZnO's highest peak at 537.6 eV, the median of seven published spectra, which span 1.1 eV. Lines are Gaussians, 1 eV wide at half height, and there are no vibrations or excitations of a second electron. Everything is for 528 to 548 eV. The edge is where the cross-section first reaches 0.25 Mb, the mean energy is weighted by it, and a peak is a maximum that stands out by 3% of the highest. An initial-state shift is the depth of r²SCAN's 1s level with no hole, less the mean in the perfect cell. For that, the levels of the half of the atoms that lie furthest from the defect are aligned with the perfect cell's. The O is the hydroxyl's, or at a vacancy the one within 4 Å whose level the vacancy changes most, up or down. It's compared with the O at the same site of the perfect film. A film's spectrum would be the mean over all its O. The initial-state shifts aren't corrected for the charged defect's periodic images or background. In, Ga and Zn count as bonded to O within 2.65, 2.35 and 2.5 Å, and to H within 2.45, 2.2 and 2.25, and H to O within 1.3.", "film's_making": "The film is modelled by 8 cubic, periodic and stoichiometric cells of 168 atoms, with no surface and no hydrogen of their own. A learned potential cooled each from a melt, at 30 K/ps from 1,900 to 700 K, at no pressure. Most compositions were cooled more slowly, but those like this one then tend to crystallise. r²SCAN relaxed the cells to zero pressure, though a cube keeps a shear stress of about 1 GPa, and aged them: it put a vacancy (neutral, and +2) or a proton at each O, or a hydride beside each metal atom, relaxed, undid that and relaxed again, and kept any form that was over 0.04 eV lower with no O–O or metal–metal bond. A wider search can still find lower ones. A sputtered or ALD film isn't made so, and its structure may differ.", "known_errors": "At three sites in r²SCAN with a whole hole, a 3×3×3 mesh in place of the four k-points changed the cross-section by 1% on average, and moved the edge and peaks by at most 0.1 eV, though a faint peak can come or go. No larger cell was tried, and no second code has repeated a spectrum.", "lab_check": "Six measured peaks of crystalline β-Ga₂O₃, In₂O₃ and Mg(OH)₂ were compared with our nearest ones. On the scale that we had fixed beforehand, from the highest peaks of ZnO and MgO, r²SCAN's with a whole hole were 1.0 eV off on average, or 30% of the peaks' spacing, which misses our bar of 15%. That matched different peaks of MgO, so after seeing the spectra we set the scale here on ZnO alone. On it the miss is 0.5 eV (15%) with a whole hole in either functional, which is no fresh test. Half a hole does as well on the oxides, but gives no separate first peak in the hydroxide. The heights weren't checked, and we found no measured spectrum of a film like these or of a defect.", "series": "O K edges: added H atoms in amorphous In–Zn oxide (In:Zn = 2:1)", "cell": {"name": "cell 1, site 102", "atoms_with_no_defect": "In48 Zn24 O96", "side_Å": 13.05, "film's_density_g/cm³": 6.48}, "charge": "+1", "hydrogen_is": "a hydroxyl", "atoms_within_4_Å_of_the_defect_or_described_below,_by_their_numbers_in_this_cell,_xyz_in_Å": "H 168: 0.00 0.00 0.00; O 156: -0.47 -0.59 0.67; O 110: 0.63 0.86 -1.10; Zn 58: -2.23 -0.48 -0.28; In 6: 2.52 0.19 -0.41; In 26: -1.38 0.53 2.30; O 149: -1.51 2.10 0.92; In 23: 0.25 2.74 -0.19; In 35: 0.78 -2.36 1.30; O 164: 2.02 2.02 0.86; In 19: -0.51 1.05 -2.81; O 88: -2.43 0.32 -1.98; O 102: 0.68 -3.07 -0.65; O 73: 2.79 -1.31 0.91; O 79: 1.00 -1.16 3.03; O 137: 2.44 -1.13 -2.23; O 105: -0.42 -1.14 -3.31; O 111: -3.24 -0.36 1.38; O 128: -2.64 -2.37 -0.77; O 104: -1.31 -3.24 1.61; In 22: 0.90 -2.71 -2.66; O 98: 0.07 1.54 3.59; O 92: -0.38 3.21 -2.28", "O": "atom 156", "is": "a hydroxyl's O", "neighbours_(and_how_many_O_each_metal_has)": "Zn at 2.00 Å (4 O), In at 2.18 Å (6 O), In at 2.26 Å (6 O); H at 1.011 Å", "from_the_defect_Å": 1.01, "in_the_perfect_film": "Zn at 1.94 Å (4 O), In at 2.15 Å (6 O), In at 2.19 Å (6 O), In at 2.42 Å (6 O)", "moved_from_there_Å": 0.42, "initial-state_shift_in_r²SCAN_eV": 0.6, "of_which_the_change_from_the_perfect_film_eV": 0.82, "absorption_in_the_perfect_film": {"cross-section_in_Mb_at_every_0.5_eV_from_528_eV": {"r²SCAN, whole hole": "0.00 0.00 0.00 0.00 0.01 0.04 0.09 0.19 0.35 0.58 0.92 1.14 1.03 0.85 0.71 0.68 0.76 0.80 0.86 0.86 0.75 0.63 0.57 0.57 0.50 0.42 0.35 0.32 0.31 0.28 0.28 0.27 0.27 0.26 0.27 0.31 0.34 0.35 0.32 0.31 0.33", "r²SCAN, half a hole": "0.00 0.00 0.00 0.02 0.04 0.08 0.14 0.23 0.35 0.57 0.93 1.09 0.97 0.90 0.87 0.87 0.87 0.97 1.09 1.07 0.96 0.84 0.80 0.75 0.67 0.55 0.47 0.43 0.39 0.35 0.33 0.32 0.29 0.30 0.33 0.36 0.37 0.35 0.33 0.33 0.38", "LAK, whole hole": "0.00 0.00 0.00 0.00 0.01 0.04 0.09 0.19 0.34 0.56 0.91 1.16 1.05 0.84 0.68 0.66 0.73 0.76 0.82 0.81 0.71 0.61 0.55 0.55 0.50 0.42 0.34 0.31 0.30 0.28 0.28 0.27 0.27 0.25 0.27 0.31 0.33 0.34 0.32 0.31 0.33"}, "peaks_in_eV_(and_Mb)": {"r²SCAN, whole hole": "533.5 (1.14), 537.2 (0.88), 546.4 (0.35)", "r²SCAN, half a hole": "533.4 (1.09), 537.1 (1.10), 546.0 (0.37)", "LAK, whole hole": "533.5 (1.16), 537.2 (0.84), 546.4 (0.34)"}, "edge_eV": {"r²SCAN, whole hole": 531.71, "r²SCAN, half a hole": 531.59, "LAK, whole hole": 531.71}, "mean_energy_eV": {"r²SCAN, whole hole": 538.0, "r²SCAN, half a hole": 538.12, "LAK, whole hole": 537.99}}, "absorption_with_the_defect": {"cross-section_in_Mb_at_every_0.5_eV_from_528_eV": {"r²SCAN, whole hole": "0.00 0.00 0.00 0.00 0.00 0.00 0.00 0.01 0.03 0.06 0.13 0.24 0.40 0.64 0.78 0.78 0.83 0.80 0.78 0.78 0.77 0.84 0.98 1.17 1.26 1.25 1.18 1.01 0.80 0.55 0.41 0.38 0.36 0.32 0.29 0.28 0.27 0.27 0.29 0.30 0.29", "r²SCAN, half a hole": "0.00 0.00 0.00 0.00 0.00 0.00 0.01 0.03 0.05 0.10 0.16 0.24 0.38 0.59 0.68 0.66 0.69 0.75 0.83 0.86 0.84 0.75 0.72 0.73 0.81 1.05 1.33 1.56 1.56 1.22 0.90 0.71 0.56 0.45 0.40 0.36 0.35 0.36 0.37 0.35 0.31", "LAK, whole hole": "0.00 0.00 0.00 0.00 0.00 0.00 0.00 0.01 0.02 0.06 0.12 0.21 0.35 0.58 0.78 0.82 0.86 0.81 0.75 0.76 0.76 0.82 0.96 1.15 1.24 1.20 1.13 1.00 0.81 0.58 0.42 0.37 0.36 0.32 0.29 0.28 0.27 0.27 0.28 0.30 0.30"}, "peaks_in_eV_(and_Mb)": {"r²SCAN, whole hole": "536.1 (0.83), 540.1 (1.27)", "r²SCAN, half a hole": "537.5 (0.86), 541.7 (1.61)", "LAK, whole hole": "536.1 (0.86), 540.0 (1.24)"}, "edge_eV": {"r²SCAN, whole hole": 533.53, "r²SCAN, half a hole": 533.56, "LAK, whole hole": 533.65}, "mean_energy_eV": {"r²SCAN, whole hole": 539.6, "r²SCAN, half a hole": 540.23, "LAK, whole hole": 539.64}}, "change_from_the_perfect_film_eV": {"edge": {"r²SCAN, whole hole": 1.82, "r²SCAN, half a hole": 1.97, "LAK, whole hole": 1.94}, "mean energy": {"r²SCAN, whole hole": 1.6, "r²SCAN, half a hole": 2.11, "LAK, whole hole": 1.65}}, "run_times": ["r²SCAN ground state, with core levels and field gradients, in VASP, 2 runs (168 to 169 atoms): 566 to 677 s each on 16 vCPUs (AMD EPYC, Intel Xeon).", "r²SCAN single point with a core hole, and its absorption at that density, in VASP, 2 runs (168 to 169 atoms): 1,855 to 2,546 s each on 16 vCPUs (AMD EPYC).", "r²SCAN single point with half a core hole, and its absorption at that density, in VASP, 2 runs (168 to 169 atoms): 1,243 to 1,905 s each on 16 vCPUs (AMD EPYC).", "LAK single point with a core hole, and its absorption at that density, in VASP, 2 runs (168 to 169 atoms): 1,813 to 2,548 s each on 16 vCPUs (AMD EPYC, Intel Xeon).", "LAK ground state, with core levels and field gradients, in VASP, 2 runs (168 to 169 atoms): 821 to 855 s each on 16 vCPUs (AMD EPYC, Intel Xeon)."]}